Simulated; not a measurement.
{"material": "HfNi₂Ga on AlGaN₂(0001)", "family": "contacts to nitride semiconductors", "design": {"semiconductor": "AlGaN2", "face": "(0001)", "contact": "HfNi2Ga"}, "name": "HfNi₂Ga on AlGaN₂(0001)", "semiconductor": "AlGaN2", "semiconductor_face": "(0001)", "contact": "HfNi2Ga", "contact_structure": "relaxed from COD 1523077", "contact_space_group": "Fm-3m", "spin": "none, so any magnetic order is left out", "terminating_element": null, "segregated_element": null, "method": "Periodic cells of alternating semiconductor and contact, each with two interfaces and its own orientation of the contact, which takes the strain. The learned potential PET-MAD chose each cell's endings and arrangement. Our DFT code then relaxed all but the semiconductor's middle in r²SCAN (PAW, 480 eV). A barrier joins r²SCAN's Fermi level to the bulk's HSE06 band edges through the electrostatic potential in that middle, with spin–orbit coupling in the valence edge. It is the named face's, and the interface energy is the mean of that face's and the opposite one's. The interface energy is against the bulk semiconductor and the strained contact, whose strain energy is the learned potential's, at the chemical potentials given, which are in the middle of any range that is left free, and against the pure element for any added atoms. That with no reservoir has each cell at the potentials that favour it least, of those that the two crystals allow with the difference between the two mixed elements held as given. A relaxation has settled once its forces are under 0.12 eV/Å and the next step promises under 0.03 eV, or once they are under 0.35 eV/Å and two steps have gained under 0.03 eV.", "check_against_measurements": {"summary": "This method failed its comparison with measurements on such contacts. Against published electron barriers of 13 contacts on GaN and AlN, it was 1.16 eV off (root mean square), though studies of n-type and p-type layers differ by more than that among themselves. Within one study, the difference between two contacts was 1.00 eV off, which is worse than the 0.42 eV of predicting none. AlGaN₂, BN, most compounds and interface energies are unchecked. That comparison came before the search was made to favour stoichiometric faces, and a rerun of most of its cases was still worse than predicting none. The calculated gaps of GaN and AlN are 3.15 and 5.61 eV, against a measured 3.43 (Liu et al., MRS Proceedings) and 6.02 (Physical Review B 82, 075208, 2010). So these values are this method's, and aren't known to be a real contact's.", "properties": {}}, "notes": ["across this face the ordered alloy is a stack of pure planes, and each face is tried with only three of its four endings, so which parent compound's layer the contact meets, and a surplus of up to a plane, needn't be a preference", "on this polar face the barrier is rough, as the potential's slope in the semiconductor's middle is followed in a straight line to the face", "every interface is clean and at 0 K; the search lets the outer 3 to 4 Å of each crystal mix, which for a reactive metal can take up most or all of the contact, as that may be only 11 Å thick", "the search is short and can miss the lowest arrangement, and the barriers have no image lowering or band bending", "the k-mesh is shifted to leave out the zone's centre, so states at a band's very edge aren't sampled; a negative barrier means that the Fermi level lies in the band, and its size is rough", "VASP supplied the band edges' small steps from the k-mesh to the true extrema, and the spin–orbit shift", "the two mixed elements' chemical potentials differ as the energies of formation of AlN and GaN do, or as nearly as the contact allows", "in choosing the cells, any more or less N than a stoichiometric face has was priced at whichever end of the semiconductor's range of chemical potentials favours it least", "AlGaN₂ is an ordered crystal, which stands for the alloy with equal parts", "the search could add or remove outer atoms, so the element that meets the contact needn't be the one that usually ends this face"], "electron_barrier_eV": 1.17, "hole_barrier_eV": 3.01, "hse06_band_gap_eV": 4.18, "interface_energy_J_per_m2": 0.78, "interface_energy_with_no_reservoir_J_per_m2": 1.91, "values_are": "means over the cells", "cells_without_a_result": 0, "barrier_standard_error_eV": 0.19, "barrier_standard_error_is": "from the 0.27 eV by which such a contact's cells usually scatter", "chemical_potentials_against_the_elements_eV": {"Al": -2.6, "Ga": -0.65, "N": -0.65, "Hf": -0.78, "Ni": -0.39}, "cells": [{"contact_face": "(111)", "contact_strains_percent": [-2.3, -2.3], "area_angstrom2": 60.0, "formula": "Al28Ga43Hf20N61Ni32", "electron_barrier_eV": 1.06, "hole_barrier_eV": 3.13, "interface_energy_J_per_m2": 0.6, "rough_electron_barrier_at_the_opposite_face_eV": 2.78, "k_mesh": [4, 4, 1], "largest_force_eV_per_angstrom": 0.113, "relaxation_settled": true, "thickest_mixed_layer_angstrom": 0.0, "contact_atoms": 68, "contact_atoms_over_3.6_angstrom_from_the_semiconductors": 43, "structure_from_the_learned_potential": {"lattice_angstrom": [[-1.573, 8.172, 0.0], [-6.291, -5.448, 0.0], [1.385, 1.326, 37.776]], "species": ["Ni", "Ni", "Ni", "Ga", "Ga", "Ni", "Ga", "Ga", "Ni", "Ni", "Ni", "Ni", "Hf", "Hf", "Hf", "Hf", "N", "N", "N", "N", "N", "N", "N", "Ga", "Ga", "Ga", "Ga", "Ga", "N", "N", "N", "N", "N", "N", "N", "Al", "Al", "Al", "Al", "Al", "Al", "Al", "N", "N", "N", "N", "N", "N", "N", "Ga", "Ga", "Ga", "Ga", "Ga", "Ga", "Ga", "N", "N", "N", "N", "N", "N", "N", "Al", "Al", "Al", "Al", "Al", "Al", "Al", "N", "N", "N", "N", "N", "N", "N", "Ga", "Ga", "Ga", "Ga", "Ga", "Ga", "Ga", "N", "N", "N", "N", "N", "N", "N", "Al", "Al", "Al", "Al", "Al", "Al", "Al", "N", "N", "N", "N", "N", "N", "N", "Ga", "Ga", "Ga", "Ga", "Ga", "Ga", "Ga", "Al", "Al", "N", "N", "N", "N", "N", "Al", "Al", "Al", "N", "Al", "Al", "N", "Hf", "N", "N", "N", "N", "N", "Hf", "Ga", "Hf", "Hf", "Ni", "Ni", "Ni", "Ni", "Ni", "Ga", "Ga", "Ga", "Ga", "Ni", "Ni", "Ni", "Hf", "Hf", "Hf", "Hf", "Ni", "Ni", "Ni", "Ni", "Ga", "Ga", "Ga", "Ga", "Ni", "Ni", "Ni", "Ni", "Hf", "Hf", "Hf", "Hf", "Ni", "Ni", "Ni", "Ni", "Ga", "Ga", "Ga", "Ga", "Ni", "Ni", "Ni", "Ni", "Hf", "Hf", "Hf", "Hf"], "cartesian_positions_angstrom": [[-2.011, 0.57, -14.799], [-2.821, 4.703, -14.506], [-6.016, 1.98, -14.204], [-1.256, 2.86, -14.178], [-4.366, 0.16, -14.031], [-5.174, -2.086, -13.976], [-5.159, 4.288, -13.822], [-2.05, 6.947, -14.006], [-5.932, -4.365, -13.417], [-3.758, 2.364, -13.241], [-2.745, -1.608, -13.337], [-6.813, -0.299, -13.122], [-1.791, 0.875, -12.023], [-2.643, 4.117, -11.896], [-6.314, 2.014, -11.532], [-4.686, -1.078, -11.34], [-6.479, -0.026, -11.064], [-4.462, 2.856, -10.941], [-0.206, 0.128, -10.781], [-1.63, 2.701, -10.638], [-3.072, 0.03, -10.614], [-4.717, -2.858, -10.53], [-3.084, 5.417, -10.384], [-6.283, -3.595, -9.838], [-1.562, -0.949, -9.792], [-4.751, 4.527, -9.815], [-3.306, 1.814, -9.781], [-1.32, 4.726, -9.669], [-6.316, -3.644, -7.926], [-1.57, -0.903, -7.896], [-3.168, 1.826, -7.903], [-1.527, 4.545, -7.838], [-4.717, 4.517, -7.901], [-6.297, 1.808, -7.862], [-4.729, -0.907, -7.837], [-4.73, -2.674, -7.349], [-7.815, 2.696, -7.33], [-3.2, -0.035, -7.331], [-3.152, 5.444, -7.309], [-6.202, 0.047, -7.288], [-1.573, 2.706, -7.305], [-4.789, 2.7, -7.308], [-4.72, -2.74, -5.436], [-6.296, 0.003, -5.385], [-3.136, 0.006, -5.428], [-4.711, 2.726, -5.415], [-0.01, 0.008, -5.427], [-1.577, 2.723, -5.431], [-3.149, 5.449, -5.433], [-6.288, -3.634, -4.763], [-1.569, 4.544, -4.76], [-4.717, -0.914, -4.78], [-6.296, 1.82, -4.768], [-1.572, -0.9, -4.764], [-3.149, 1.813, -4.758], [-4.724, 4.538, -4.762], [-6.291, -3.632, -2.798], [-1.573, 4.54, -2.798], [-4.718, -0.908, -2.798], [-6.291, 1.816, -2.798], [-1.573, -0.908, -2.798], [-3.145, 1.816, -2.798], [-4.718, 4.54, -2.798], [-4.718, -2.724, -2.226], [-6.291, 0.0, -2.226], [-3.145, 0.0, -2.226], [-4.718, 2.724, -2.226], [0.0, 0.0, -2.226], [-1.573, 2.724, -2.226], [-3.145, 5.448, -2.226], [-4.718, -2.724, -0.334], [-6.291, 0.0, -0.334], [-3.145, 0.0, -0.334], [-4.718, 2.724, -0.334], [0.0, 0.0, -0.334], [-1.573, 2.724, -0.334], [-3.145, 5.448, -0.334], [-6.291, -3.632, 0.334], [-1.573, 4.54, 0.334], [-4.718, -0.908, 0.334], [-6.291, 1.816, 0.334], [-1.573, -0.908, 0.334], [-3.145, 1.816, 0.334], [-4.718, 4.54, 0.334], [-6.291, -3.632, 2.3], [-1.573, 4.54, 2.3], [-4.718, -0.908, 2.3], [-6.291, 1.816, 2.3], [-1.573, -0.908, 2.3], [-3.145, 1.816, 2.3], [-4.718, 4.54, 2.3], [-4.718, -2.724, 2.872], [-6.291, 0.0, 2.872], [-3.145, 0.0, 2.872], [-4.718, 2.724, 2.872], [0.0, 0.0, 2.872], [-1.573, 2.724, 2.872], [-3.145, 5.448, 2.872], [-4.703, -2.707, 4.768], [-6.303, -0.012, 4.783], [-3.169, 0.01, 4.787], [-4.694, 2.712, 4.772], [0.002, -0.009, 4.863], [-1.589, 2.737, 4.773], [-3.141, 5.45, 4.777], [-6.292, -3.574, 5.346], [-1.582, 4.54, 5.457], [-4.736, -0.9, 5.441], [-6.229, 1.787, 5.394], [-1.632, -0.923, 5.391], [-3.129, 1.814, 5.468], [-4.711, 4.529, 5.386], [-4.688, -2.753, 7.871], [-1.518, 2.67, 8.038], [-1.602, 4.524, 7.436], [-3.121, 1.799, 7.453], [-4.781, -0.903, 7.432], [-4.694, 4.542, 7.33], [-6.268, -3.624, 7.325], [-7.851, 2.732, 7.436], [-6.375, 0.034, 8.045], [-3.239, 0.002, 8.063], [-1.604, -0.87, 7.466], [-4.654, 2.778, 8.006], [-3.164, 5.461, 7.972], [-6.25, 1.836, 7.431], [-5.783, -1.808, 10.477], [-6.469, 0.075, 9.933], [-3.447, -0.072, 9.966], [-4.402, 2.971, 9.897], [-1.176, 2.622, 9.907], [-3.314, 5.583, 9.825], [-1.655, -0.696, 10.673], [-5.217, 4.796, 10.286], [-4.932, 1.148, 10.78], [-2.591, 3.864, 10.759], [-1.167, 5.882, 12.011], [-3.752, -0.764, 12.167], [-0.791, 1.861, 11.934], [-4.587, 3.292, 12.234], [-4.636, -3.062, 12.608], [-6.983, 2.814, 12.595], [-6.148, -1.268, 13.159], [-2.96, 1.51, 13.035], [-3.811, 5.542, 13.018], [-1.432, -0.366, 13.172], [-5.298, 1.052, 13.423], [-2.23, 3.777, 13.471], [-1.428, 6.153, 14.573], [-4.768, 3.36, 14.681], [-0.488, 1.808, 14.558], [-3.777, -0.886, 14.687], [-3.044, 1.482, 15.668], [-6.184, -1.252, 15.719], [-3.763, 5.535, 15.728], [-6.951, 2.827, 15.897], [-1.48, -0.329, 16.507], [-4.588, -3.041, 16.631], [-2.231, 3.713, 16.33], [-5.352, 0.999, 16.503], [-1.437, 6.005, 17.069], [-4.599, 3.276, 17.266], [-0.666, 1.935, 17.116], [-3.818, -0.782, 17.364], [-6.279, -1.235, 18.327], [-2.968, 1.53, 18.313], [-7.006, 2.784, 18.389], [-3.696, 5.533, 18.287], [-1.469, -0.337, 19.471], [-4.597, -3.058, 19.3], [-2.229, 3.73, 19.561], [-5.376, 1.012, 19.471], [-1.422, 6.025, 20.262], [-4.623, 3.278, 20.108], [-0.628, 1.918, 20.244], [-3.836, -0.8, 20.04], [-6.188, -1.266, 20.968], [-2.992, 1.474, 20.892], [-6.959, 2.834, 21.054], [-3.803, 5.562, 20.774], [-4.444, -3.008, 21.962], [-1.596, -0.434, 22.023], [-5.276, 1.007, 22.068], [-2.374, 3.779, 22.044]]}, "structure_relaxed_in_r2scan": {"lattice_angstrom": [[-1.573, 8.172, 0.0], [-6.291, -5.448, 0.0], [1.388, 1.294, 37.722]], "species": ["Ni", "Ni", "Ni", "Ga", "Ga", "Ni", "Ga", "Ga", "Ni", "Ni", "Ni", "Ni", "Hf", "Hf", "Hf", "Hf", "N", "N", "N", "N", "N", "N", "N", "Ga", "Ga", "Ga", "Ga", "Ga", "N", "N", "N", "N", "N", "N", "N", "Al", "Al", "Al", "Al", "Al", "Al", "Al", "N", "N", "N", "N", "N", "N", "N", "Ga", "Ga", "Ga", "Ga", "Ga", "Ga", "Ga", "N", "N", "N", "N", "N", "N", "N", "Al", "Al", "Al", "Al", "Al", "Al", "Al", "N", "N", "N", "N", "N", "N", "N", "Ga", "Ga", "Ga", "Ga", "Ga", "Ga", "Ga", "N", "N", "N", "N", "N", "N", "N", "Al", "Al", "Al", "Al", "Al", "Al", "Al", "N", "N", "N", "N", "N", "N", "N", "Ga", "Ga", "Ga", "Ga", "Ga", "Ga", "Ga", "Al", "Al", "N", "N", "N", "N", "N", "Al", "Al", "Al", "N", "Al", "Al", "N", "Hf", "N", "N", "N", "N", "N", "Hf", "Ga", "Hf", "Hf", "Ni", "Ni", "Ni", "Ni", "Ni", "Ga", "Ga", "Ga", "Ga", "Ni", "Ni", "Ni", "Hf", "Hf", "Hf", "Hf", "Ni", "Ni", "Ni", "Ni", "Ga", "Ga", "Ga", "Ga", "Ni", "Ni", "Ni", "Ni", "Hf", "Hf", "Hf", "Hf", "Ni", "Ni", "Ni", "Ni", "Ga", "Ga", "Ga", "Ga", "Ni", "Ni", "Ni", "Ni", "Hf", "Hf", "Hf", "Hf"], "cartesian_positions_angstrom": [[-2.01, 0.6, -14.654], [-2.797, 4.729, -14.522], [-5.989, 1.975, -14.162], [-1.222, 2.881, -14.187], [-4.368, 0.158, -14.069], [-5.145, -2.086, -14.033], [-5.142, 4.276, -13.946], [-2.03, 6.963, -14.047], [-5.916, -4.371, -13.417], [-3.732, 2.339, -13.267], [-2.737, -1.628, -13.332], [-6.796, -0.328, -13.14], [-1.741, 0.923, -11.98], [-2.675, 4.126, -11.939], [-6.316, 1.999, -11.51], [-4.686, -1.085, -11.382], [-6.47, -0.039, -11.06], [-4.485, 2.845, -10.904], [-0.19, 0.128, -10.75], [-1.63, 2.72, -10.618], [-3.072, 0.03, -10.64], [-4.719, -2.853, -10.55], [-3.1, 5.426, -10.415], [-6.27, -3.583, -9.818], [-1.573, -0.95, -9.793], [-4.756, 4.526, -9.822], [-3.311, 1.81, -9.78], [-1.336, 4.693, -9.697], [-6.31, -3.64, -7.911], [-1.571, -0.902, -7.895], [-3.163, 1.823, -7.898], [-1.532, 4.545, -7.855], [-4.716, 4.518, -7.9], [-6.295, 1.812, -7.861], [-4.724, -0.905, -7.826], [-4.724, -2.67, -7.342], [-7.815, 2.695, -7.33], [-3.198, -0.032, -7.326], [-3.15, 5.444, -7.312], [-6.206, 0.047, -7.301], [-1.571, 2.71, -7.304], [-4.786, 2.7, -7.309], [-4.718, -2.742, -5.428], [-6.296, 0.002, -5.389], [-3.134, 0.006, -5.42], [-4.708, 2.725, -5.411], [-0.008, 0.007, -5.423], [-1.575, 2.726, -5.426], [-3.147, 5.449, -5.43], [-6.288, -3.635, -4.764], [-1.569, 4.545, -4.761], [-4.717, -0.914, -4.784], [-6.294, 1.819, -4.771], [-1.571, -0.901, -4.764], [-3.146, 1.813, -4.758], [-4.721, 4.536, -4.763], [-6.291, -3.632, -2.798], [-1.573, 4.54, -2.798], [-4.718, -0.908, -2.798], [-6.291, 1.816, -2.798], [-1.573, -0.908, -2.798], [-3.145, 1.816, -2.798], [-4.718, 4.54, -2.798], [-4.718, -2.724, -2.226], [-6.291, 0.0, -2.226], [-3.145, 0.0, -2.226], [-4.718, 2.724, -2.226], [0.0, 0.0, -2.226], [-1.573, 2.724, -2.226], [-3.145, 5.448, -2.226], [-4.718, -2.724, -0.334], [-6.291, 0.0, -0.334], [-3.145, 0.0, -0.334], [-4.718, 2.724, -0.334], [0.0, 0.0, -0.334], [-1.573, 2.724, -0.334], [-3.145, 5.448, -0.334], [-6.291, -3.632, 0.334], [-1.573, 4.54, 0.334], [-4.718, -0.908, 0.334], [-6.291, 1.816, 0.334], [-1.573, -0.908, 0.334], [-3.145, 1.816, 0.334], [-4.718, 4.54, 0.334], [-6.291, -3.632, 2.3], [-1.573, 4.54, 2.3], [-4.718, -0.908, 2.3], [-6.291, 1.816, 2.3], [-1.573, -0.908, 2.3], [-3.145, 1.816, 2.3], [-4.718, 4.54, 2.3], [-4.718, -2.724, 2.872], [-6.291, 0.0, 2.872], [-3.145, 0.0, 2.872], [-4.718, 2.724, 2.872], [0.0, 0.0, 2.872], [-1.573, 2.724, 2.872], [-3.145, 5.448, 2.872], [-4.723, -2.718, 4.773], [-6.306, 0.005, 4.787], [-3.167, 0.0, 4.779], [-4.718, 2.706, 4.774], [-0.002, -0.014, 4.773], [-1.584, 2.721, 4.774], [-3.139, 5.451, 4.768], [-6.301, -3.644, 5.391], [-1.58, 4.531, 5.448], [-4.743, -0.9, 5.436], [-6.291, 1.819, 5.455], [-1.592, -0.901, 5.415], [-3.144, 1.809, 5.458], [-4.711, 4.529, 5.374], [-4.698, -2.769, 7.821], [-1.522, 2.674, 8.017], [-1.604, 4.522, 7.423], [-3.131, 1.799, 7.436], [-4.792, -0.916, 7.441], [-4.702, 4.532, 7.322], [-6.276, -3.658, 7.348], [-7.895, 2.73, 7.972], [-6.38, 0.037, 8.045], [-3.22, -0.01, 8.039], [-1.623, -0.888, 7.386], [-4.664, 2.764, 7.998], [-3.171, 5.471, 7.928], [-6.278, 1.846, 7.46], [-5.746, -1.808, 10.482], [-6.427, 0.066, 9.948], [-3.394, -0.068, 9.944], [-4.388, 2.977, 9.892], [-1.154, 2.696, 9.879], [-3.332, 5.578, 9.782], [-1.531, -0.683, 10.548], [-5.168, 4.792, 10.27], [-4.872, 1.141, 10.763], [-2.548, 3.901, 10.735], [-1.155, 5.916, 12.021], [-3.736, -0.76, 12.15], [-0.762, 1.941, 11.99], [-4.55, 3.306, 12.228], [-4.596, -3.066, 12.592], [-6.92, 2.822, 12.674], [-6.098, -1.255, 13.168], [-2.947, 1.486, 13.061], [-3.787, 5.552, 13.009], [-1.373, -0.374, 13.055], [-5.279, 1.054, 13.397], [-2.193, 3.756, 13.368], [-1.44, 6.11, 14.547], [-4.678, 3.332, 14.668], [-0.503, 1.823, 14.54], [-3.747, -0.864, 14.654], [-3.009, 1.468, 15.682], [-6.166, -1.271, 15.69], [-3.772, 5.532, 15.719], [-6.923, 2.809, 15.806], [-1.44, -0.343, 16.502], [-4.571, -3.065, 16.582], [-2.208, 3.71, 16.387], [-5.341, 0.993, 16.478], [-1.416, 5.998, 17.091], [-4.566, 3.279, 17.279], [-0.633, 1.93, 17.15], [-3.786, -0.791, 17.288], [-6.208, -1.246, 18.29], [-2.964, 1.48, 18.284], [-6.97, 2.779, 18.333], [-3.712, 5.537, 18.268], [-1.44, -0.375, 19.403], [-4.58, -3.103, 19.26], [-2.204, 3.71, 19.436], [-5.358, 0.989, 19.406], [-1.405, 6.001, 20.189], [-4.589, 3.265, 20.046], [-0.621, 1.906, 20.16], [-3.81, -0.82, 20.013], [-6.157, -1.279, 20.906], [-2.989, 1.464, 20.839], [-6.952, 2.816, 20.943], [-3.774, 5.546, 20.781], [-4.461, -3.067, 21.914], [-1.55, -0.406, 21.976], [-5.277, 1.003, 22.017], [-2.31, 3.73, 21.976]]}}, {"contact_face": "(111)", "contact_strains_percent": [-2.3, -2.3], "area_angstrom2": 60.0, "formula": "Al28Ga41Hf16N60Ni25", "electron_barrier_eV": 1.29, "hole_barrier_eV": 2.9, "interface_energy_J_per_m2": 0.97, "rough_electron_barrier_at_the_opposite_face_eV": 1.46, "k_mesh": [4, 4, 1], "largest_force_eV_per_angstrom": 0.11, "relaxation_settled": true, "thickest_mixed_layer_angstrom": 0.5, "contact_atoms": 53, "contact_atoms_over_3.6_angstrom_from_the_semiconductors": 32, "structure_from_the_learned_potential": {"lattice_angstrom": [[-1.573, 8.172, 0.0], [-6.291, -5.448, 0.0], [-2.363, -1.38, 34.365]], "species": ["Ni", "Ni", "Ni", "Ni", "Ga", "Ga", "Ga", "Ga", "Ni", "Ni", "Ni", "Ni", "Hf", "Hf", "Hf", "Hf", "N", "N", "N", "N", "N", "N", "N", "Ga", "Ga", "Ga", "Ga", "Ga", "Ga", "Ga", "N", "N", "N", "N", "N", "N", "N", "Al", "Al", "Al", "Al", "Al", "Al", "Al", "N", "N", "N", "N", "N", "N", "N", "Ga", "Ga", "Ga", "Ga", "Ga", "Ga", "Ga", "N", "N", "N", "N", "N", "N", "N", "Al", "Al", "Al", "Al", "Al", "Al", "Al", "N", "N", "N", "N", "N", "N", "N", "Ga", "Ga", "Ga", "Ga", "Ga", "Ga", "Ga", "N", "N", "N", "N", "N", "N", "N", "Al", "Al", "Al", "Al", "Al", "Al", "Al", "N", "N", "N", "N", "N", "N", "N", "Ga", "Ga", "Ga", "Ga", "Ga", "Ga", "Ga", "Al", "N", "Al", "N", "N", "N", "N", "Al", "N", "Al", "Al", "Al", "Al", "N", "Ni", "N", "N", "N", "N", "Hf", "Hf", "Hf", "Ga", "Hf", "Ni", "Ni", "Ni", "Ni", "Ga", "Ga", "Ga", "Ga", "Ni", "Ni", "Ni", "Ni", "Hf", "Hf", "Hf", "Hf", "Ni", "Ni", "Ni", "Ni", "Ga", "Ga", "Ga", "Ga", "Ni", "Ni", "Ni", "Ni", "Hf", "Hf", "Hf", "Hf"], "cartesian_positions_angstrom": [[-6.275, 0.021, -15.47], [-3.171, 2.73, -14.832], [-5.499, -4.09, -14.829], [-2.375, -1.341, -14.978], [-1.587, 7.228, -14.332], [-0.757, 3.21, -14.302], [-3.973, 0.474, -14.36], [-4.734, 4.557, -14.131], [-1.584, 0.911, -13.635], [-5.544, 2.285, -13.638], [-4.696, -1.779, -13.63], [-2.39, 4.97, -13.552], [-6.289, 0.017, -12.647], [-3.003, 2.675, -12.263], [-5.62, -4.201, -12.27], [-2.431, -1.187, -12.303], [-4.806, -2.845, -10.62], [-4.575, 2.707, -10.616], [-3.208, 5.58, -10.641], [-1.669, 2.71, -10.542], [-3.095, -0.076, -10.552], [-6.251, -5.362, -10.542], [-6.291, 0.003, -10.549], [-4.719, -0.997, -9.941], [-6.218, 1.862, -9.933], [-1.651, 4.582, -9.946], [-4.717, 4.543, -9.931], [-6.388, -3.563, -9.718], [-3.159, 1.693, -9.715], [-1.465, -0.864, -9.736], [-4.715, -0.926, -7.963], [-1.59, 4.545, -7.966], [-6.277, 1.83, -7.959], [-4.717, 4.54, -7.951], [-6.31, -3.617, -7.832], [-3.148, 1.79, -7.831], [-1.55, -0.899, -7.844], [-6.292, 0.0, -7.374], [-4.704, -2.719, -7.315], [-4.729, 2.733, -7.313], [-3.147, 5.434, -7.318], [-1.588, 2.751, -7.278], [-3.16, -0.029, -7.279], [-7.835, 2.724, -7.279], [-4.714, -2.721, -5.44], [-6.292, -0.0, -5.476], [-3.153, -0.008, -5.416], [-4.724, 2.729, -5.438], [0.008, -0.002, -5.416], [-1.577, 2.735, -5.415], [-3.148, 5.443, -5.441], [-6.288, -3.628, -4.75], [-1.57, 4.552, -4.751], [-4.73, -0.908, -4.751], [-6.286, 1.808, -4.752], [-1.572, -0.912, -4.749], [-3.151, 1.818, -4.75], [-4.719, 4.542, -4.748], [-6.291, -3.632, -2.798], [-1.573, 4.54, -2.798], [-4.718, -0.908, -2.798], [-6.291, 1.816, -2.798], [-1.573, -0.908, -2.798], [-3.145, 1.816, -2.798], [-4.718, 4.54, -2.798], [-4.718, -2.724, -2.226], [-6.291, 0.0, -2.226], [-3.145, 0.0, -2.226], [-4.718, 2.724, -2.226], [0.0, 0.0, -2.226], [-1.573, 2.724, -2.226], [-3.145, 5.448, -2.226], [-4.718, -2.724, -0.334], [-6.291, 0.0, -0.334], [-3.145, 0.0, -0.334], [-4.718, 2.724, -0.334], [0.0, 0.0, -0.334], [-1.573, 2.724, -0.334], [-3.145, 5.448, -0.334], [-6.291, -3.632, 0.334], [-1.573, 4.54, 0.334], [-4.718, -0.908, 0.334], [-6.291, 1.816, 0.334], [-1.573, -0.908, 0.334], [-3.145, 1.816, 0.334], [-4.718, 4.54, 0.334], [-6.291, -3.632, 2.3], [-1.573, 4.54, 2.3], [-4.718, -0.908, 2.3], [-6.291, 1.816, 2.3], [-1.573, -0.908, 2.3], [-3.145, 1.816, 2.3], [-4.718, 4.54, 2.3], [-4.718, -2.724, 2.872], [-6.291, 0.0, 2.872], [-3.145, 0.0, 2.872], [-4.718, 2.724, 2.872], [0.0, 0.0, 2.872], [-1.573, 2.724, 2.872], [-3.145, 5.448, 2.872], [-4.739, -2.716, 4.764], [-6.312, 0.009, 4.788], [-3.136, -0.003, 4.78], [-4.735, 2.704, 4.758], [0.007, -0.009, 4.831], [-1.56, 2.718, 4.79], [-3.124, 5.477, 4.767], [-6.281, -3.639, 5.442], [-1.586, 4.534, 5.435], [-4.732, -0.892, 5.383], [-6.278, 1.803, 5.481], [-1.58, -0.897, 5.478], [-3.154, 1.822, 5.397], [-4.708, 4.543, 5.288], [-4.592, -2.688, 7.821], [-3.178, 1.849, 7.34], [-4.661, 2.857, 7.978], [-4.761, -0.899, 7.34], [-1.637, 4.493, 7.432], [-4.702, 4.567, 7.196], [-6.226, -3.654, 7.524], [-3.232, 5.426, 7.984], [-6.235, 1.762, 7.552], [-1.61, 2.644, 7.961], [-6.351, -0.121, 8.034], [-3.283, 0.092, 7.98], [-7.819, 2.652, 8.086], [-1.61, -0.876, 7.546], [-4.616, 4.558, 9.912], [-3.701, 0.353, 9.814], [-1.558, 2.315, 9.84], [-6.7, -0.253, 9.92], [-7.659, 2.689, 9.995], [-5.853, -3.417, 10.212], [-5.713, 1.477, 10.493], [-1.822, 0.156, 10.779], [-4.065, -1.468, 10.442], [-2.114, 4.155, 10.621], [-3.187, 1.847, 12.191], [-3.845, 5.987, 11.911], [-6.159, -0.877, 11.849], [-7.216, 3.078, 12.024], [-4.738, 3.671, 12.347], [-1.597, 6.34, 12.86], [-0.813, 2.252, 12.917], [-3.898, -0.426, 12.998], [-2.353, 4.113, 13.194], [-5.546, 1.379, 13.074], [-1.565, -0.036, 13.523], [-4.722, -2.723, 12.63], [-3.25, 1.931, 14.583], [-6.208, -0.984, 14.503], [-4.067, 5.739, 14.507], [-6.86, 3.32, 14.463], [-1.564, 6.363, 15.486], [-4.705, 3.637, 15.847], [-0.792, 2.239, 15.599], [-3.894, -0.461, 15.669], [-2.315, 4.122, 16.343], [-5.521, 1.316, 16.343], [-1.564, -0.037, 16.225], [-4.718, -2.692, 16.514], [-3.114, 1.855, 17.149], [-6.327, -0.913, 17.212], [-3.902, 5.875, 17.204], [-7.092, 3.16, 16.939], [-3.9, -0.402, 18.239], [-0.75, 2.133, 18.2], [-4.835, 3.552, 18.294], [-1.547, 6.484, 18.185]]}, "structure_relaxed_in_r2scan": {"lattice_angstrom": [[-1.573, 8.172, 0.0], [-6.291, -5.448, 0.0], [-2.348, -1.341, 34.334]], "species": ["Ni", "Ni", "Ni", "Ni", "Ga", "Ga", "Ga", "Ga", "Ni", "Ni", "Ni", "Ni", "Hf", "Hf", "Hf", "Hf", "N", "N", "N", "N", "N", "N", "N", "Ga", "Ga", "Ga", "Ga", "Ga", "Ga", "Ga", "N", "N", "N", "N", "N", "N", "N", "Al", "Al", "Al", "Al", "Al", "Al", "Al", "N", "N", "N", "N", "N", "N", "N", "Ga", "Ga", "Ga", "Ga", "Ga", "Ga", "Ga", "N", "N", "N", "N", "N", "N", "N", "Al", "Al", "Al", "Al", "Al", "Al", "Al", "N", "N", "N", "N", "N", "N", "N", "Ga", "Ga", "Ga", "Ga", "Ga", "Ga", "Ga", "N", "N", "N", "N", "N", "N", "N", "Al", "Al", "Al", "Al", "Al", "Al", "Al", "N", "N", "N", "N", "N", "N", "N", "Ga", "Ga", "Ga", "Ga", "Ga", "Ga", "Ga", "Al", "N", "Al", "N", "N", "N", "N", "Al", "N", "Al", "Al", "Al", "Al", "N", "Ni", "N", "N", "N", "N", "Hf", "Hf", "Hf", "Ga", "Hf", "Ni", "Ni", "Ni", "Ni", "Ga", "Ga", "Ga", "Ga", "Ni", "Ni", "Ni", "Ni", "Hf", "Hf", "Hf", "Hf", "Ni", "Ni", "Ni", "Ni", "Ga", "Ga", "Ga", "Ga", "Ni", "Ni", "Ni", "Ni", "Hf", "Hf", "Hf", "Hf"], "cartesian_positions_angstrom": [[-6.274, 0.047, -15.347], [-3.182, 2.73, -14.89], [-5.518, -4.062, -14.983], [-2.36, -1.345, -15.03], [-1.595, 7.257, -14.338], [-0.777, 3.196, -14.325], [-3.962, 0.473, -14.364], [-4.751, 4.561, -14.173], [-1.602, 0.903, -13.587], [-5.562, 2.292, -13.632], [-4.715, -1.787, -13.617], [-2.403, 4.973, -13.521], [-6.299, 0.016, -12.639], [-2.975, 2.715, -12.293], [-5.61, -4.215, -12.324], [-2.491, -1.195, -12.332], [-4.799, -2.841, -10.569], [-4.574, 2.709, -10.578], [-3.207, 5.574, -10.594], [-1.676, 2.717, -10.509], [-3.092, -0.089, -10.518], [-6.235, -5.347, -10.519], [-6.291, 0.004, -10.538], [-4.717, -0.999, -9.948], [-6.215, 1.869, -9.947], [-1.653, 4.582, -9.95], [-4.718, 4.54, -9.925], [-6.382, -3.562, -9.736], [-3.159, 1.695, -9.735], [-1.459, -0.862, -9.761], [-4.716, -0.924, -7.937], [-1.588, 4.547, -7.939], [-6.278, 1.826, -7.937], [-4.716, 4.539, -7.912], [-6.313, -3.616, -7.823], [-3.148, 1.788, -7.824], [-1.547, -0.897, -7.839], [-6.29, 0.0, -7.374], [-4.707, -2.72, -7.324], [-4.727, 2.73, -7.322], [-3.146, 5.439, -7.327], [-1.59, 2.749, -7.292], [-3.156, -0.03, -7.295], [-7.835, 2.726, -7.294], [-4.714, -2.723, -5.425], [-6.29, -0.0, -5.455], [-3.149, -0.01, -5.408], [-4.72, 2.726, -5.425], [0.01, -0.001, -5.408], [-1.578, 2.733, -5.406], [-3.145, 5.445, -5.427], [-6.289, -3.628, -4.761], [-1.569, 4.55, -4.761], [-4.727, -0.91, -4.761], [-6.284, 1.808, -4.761], [-1.57, -0.912, -4.76], [-3.15, 1.814, -4.761], [-4.717, 4.54, -4.761], [-6.291, -3.632, -2.798], [-1.573, 4.54, -2.798], [-4.718, -0.908, -2.798], [-6.291, 1.816, -2.798], [-1.573, -0.908, -2.798], [-3.145, 1.816, -2.798], [-4.718, 4.54, -2.798], [-4.718, -2.724, -2.226], [-6.291, 0.0, -2.226], [-3.145, 0.0, -2.226], [-4.718, 2.724, -2.226], [0.0, 0.0, -2.226], [-1.573, 2.724, -2.226], [-3.145, 5.448, -2.226], [-4.718, -2.724, -0.334], [-6.291, 0.0, -0.334], [-3.145, 0.0, -0.334], [-4.718, 2.724, -0.334], [0.0, 0.0, -0.334], [-1.573, 2.724, -0.334], [-3.145, 5.448, -0.334], [-6.291, -3.632, 0.334], [-1.573, 4.54, 0.334], [-4.718, -0.908, 0.334], [-6.291, 1.816, 0.334], [-1.573, -0.908, 0.334], [-3.145, 1.816, 0.334], [-4.718, 4.54, 0.334], [-6.291, -3.632, 2.3], [-1.573, 4.54, 2.3], [-4.718, -0.908, 2.3], [-6.291, 1.816, 2.3], [-1.573, -0.908, 2.3], [-3.145, 1.816, 2.3], [-4.718, 4.54, 2.3], [-4.718, -2.724, 2.872], [-6.291, 0.0, 2.872], [-3.145, 0.0, 2.872], [-4.718, 2.724, 2.872], [0.0, 0.0, 2.872], [-1.573, 2.724, 2.872], [-3.145, 5.448, 2.872], [-4.74, -2.72, 4.747], [-6.309, 0.006, 4.772], [-3.136, -0.008, 4.771], [-4.733, 2.702, 4.742], [0.008, -0.008, 4.815], [-1.559, 2.716, 4.777], [-3.122, 5.477, 4.749], [-6.279, -3.641, 5.46], [-1.588, 4.534, 5.445], [-4.733, -0.899, 5.4], [-6.277, 1.8, 5.491], [-1.577, -0.903, 5.496], [-3.154, 1.821, 5.409], [-4.704, 4.542, 5.302], [-4.577, -2.702, 7.845], [-3.181, 1.846, 7.336], [-4.672, 2.864, 8.002], [-4.762, -0.91, 7.339], [-1.629, 4.494, 7.41], [-4.69, 4.562, 7.183], [-6.237, -3.65, 7.502], [-3.225, 5.413, 8.026], [-6.25, 1.761, 7.511], [-1.618, 2.651, 7.969], [-6.352, -0.118, 8.043], [-3.276, 0.081, 7.974], [-7.819, 2.658, 8.09], [-1.606, -0.88, 7.524], [-4.599, 4.615, 9.998], [-3.675, 0.331, 9.793], [-1.554, 2.345, 9.841], [-6.695, -0.228, 9.92], [-7.651, 2.718, 9.992], [-5.839, -3.387, 10.236], [-5.693, 1.493, 10.5], [-1.82, 0.219, 10.789], [-4.022, -1.452, 10.5], [-2.102, 4.168, 10.67], [-3.175, 1.884, 12.193], [-3.794, 6.009, 11.97], [-6.119, -0.877, 11.839], [-7.219, 3.073, 12.034], [-4.711, 3.686, 12.408], [-1.571, 6.354, 12.946], [-0.803, 2.269, 12.924], [-3.891, -0.4, 13.006], [-2.331, 4.128, 13.31], [-5.523, 1.391, 13.054], [-1.555, -0.014, 13.527], [-4.688, -2.727, 12.652], [-3.244, 1.929, 14.591], [-6.195, -0.966, 14.487], [-4.059, 5.778, 14.535], [-6.868, 3.33, 14.464], [-1.573, 6.375, 15.523], [-4.705, 3.651, 15.84], [-0.795, 2.259, 15.558], [-3.893, -0.43, 15.649], [-2.324, 4.125, 16.344], [-5.516, 1.35, 16.356], [-1.555, -0.002, 16.284], [-4.71, -2.674, 16.511], [-3.12, 1.836, 17.186], [-6.31, -0.884, 17.124], [-3.905, 5.894, 17.223], [-7.068, 3.199, 16.986], [-3.932, -0.394, 18.215], [-0.748, 2.235, 18.175], [-4.784, 3.602, 18.298], [-1.54, 6.479, 18.162]]}}], "notes_on_the_results": {"notes": ["the search could add or remove atoms at the chemical potentials given, as if from a reservoir, and the interface energy includes what that gained; had the two crystals been their only source, with pure elements left over or the alloy's proportions shifted, the same cells would give 1.91 J/m², or less if those elements reacted in turn"]}, "run_times": ["structure search with the learned potential PET-MAD, 2 runs (170 to 184 atoms): 764 to 939 s each on 16 vCPUs (AMD EPYC).", "r²SCAN relaxation in our DFT code, 2 runs (170 to 184 atoms): 271 to 912 s each on 16 vCPUs (Intel Xeon).", "r²SCAN single point in our DFT code (184 atoms): 1,853 s on 16 vCPUs (Intel Xeon).", "r²SCAN single point in our DFT code (170 atoms): 230 s on 16 vCPUs (Intel Xeon)."]}